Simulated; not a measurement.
{"formula": "Mg2Rh5SnSi2", "space_group": "P4/mbm", "property": "Bader charges", "method": {"name": "r²SCAN, with Bader's analysis of the density", "program": "our DFT code", "known_error": "In our tests on over 100 crystals, our DFT code's and VASP's mean charges of an element differed by 0.01 e in the median, and by about 0.3 e at most, in perchlorates, where our DFT code's match a calculation with all the electrons."}, "notes": ["Sites are numbered by element in the order of the structure's list, and are given only where an element's atoms differ by 0.05 e or more.", "A Bader charge is not an oxidation state: in a salt it's usually smaller, and in an alloy it also counts how the atoms share the space.", "Our own script averages the atoms' charges, and gives any maximum of the density on a bond between two like atoms of a non-metal or metalloid to those atoms.", "Electrons between the atoms, as in an electride, count as an atom's unless the density has a maximum there.", "The values leave out spin–orbit coupling."], "values": {"mean_charges_e": {"Mg": 1.65, "Rh": -1.09, "Sn": 0.54, "Si": 0.81}, "charges_of_unlike_sites_e": {"Rh1": -1.21, "Rh2": -1.06}, "mean_basin_volumes_Å3": {"Mg": 5.8, "Rh": 20.5, "Sn": 17.0, "Si": 10.7}}, "structure": {"cell": {"a": 9.524, "c": 3.366}, "sites": [["Mg", "4g", 0.1721, 0.6721, 0], ["Rh", "2c", 0, 0.5, 0.5], ["Rh", "8j", 0.0743, 0.211, 0.5], ["Sn", "2a", 0, 0, 0], ["Si", "4g", 0.3737, 0.8737, 0]], "relaxed_in": "r²SCAN", "starting_structure": "a calculated one from the Alexandria database"}, "ground_state": {"method": "r²SCAN", "program": "our DFT code", "energy_above_hull_meV_per_atom": 12, "magnetic_order": "none"}, "run_times": {"this_property": ["Our DFT code, r²SCAN single point with Bader charges (20 atoms, 288 k-points): 35 s on 16 vCPUs (Intel Xeon)."]}}